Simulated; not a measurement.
{"formula": "HfO2", "space_group": "P2_1/c", "property": "the gap's shift by zero-point motion and by warming, and its slope", "method": {"name": "the gap with temperature, starting from the crystal as relaxed in r²SCAN", "program": "VASP 6.6.1; our DFT code; the learned potential PET-OMAD; the learned potential PET-MAD", "settings": {"functional": "r2SCAN"}, "run_in": "r²SCAN", "in_general": "Second-order perturbation theory (Allen, Heine and Cardona, non-adiabatic) shifts the ground state's band edges by PBEsol's or r²SCAN's harmonic phonons, corrected for long polar waves. Thermal expansion comes from a learned potential, which relaxes the crystal itself, and its effect from the ground state's method. Anharmonicity, spin–orbit coupling and excitons are omitted. PBE's zero-point shifts mostly lie within 25% of measured ones (Miglio and others, 2020), and slopes are usually too gentle. A run that names no functional takes r²SCAN where the tool allows that for the crystal, and otherwise PBEsol. In our tests on 15 crystals, r²SCAN's zero-point shifts were 40% over measured ones at the median. PBEsol's shifts are ABINIT's or Quantum ESPRESSO 7.5's, with our own pseudopotentials. r²SCAN's are VASP's, from displaced supercells. Our scripts join the sums and work out α, the expansion, supercells' force constants and, outside ABINIT, the longest waves."}, "caution": "Some of these results are doubtful; see the notes after them.", "values": {"zero-point_shift_of_the_gap_with_r²SCAN's_phonons_in_meV": null, "shift_of_the_gap_at_300_K_from_the_static_crystal's_with_r²SCAN's_phonons_in_meV": null, "change_of_the_gap_with_temperature_near_300_K_with_r²SCAN's_phonons_in_meV/K": null, "change_of_the_gap_with_temperature_near_300_K_at_a_fixed_lattice_with_r²SCAN's_phonons_in_meV/K": -0.493, "zero-point_shift_of_the_gap_at_a_fixed_lattice_with_r²SCAN's_phonons_in_meV": -467, "shift_of_the_gap_at_300_K_at_a_fixed_lattice_with_r²SCAN's_phonons_in_meV": -541, "band_gap_at_300_K_with_r²SCAN's_phonons_in_eV": null, "Fröhlich_coupling_α_of_the_more_strongly_coupled_carrier_with_r²SCAN's_phonons": 3.7}, "structure": {"cell": {"a": 5.114, "b": 5.181, "c": 5.296, "beta": 99.49}, "sites": [["Hf", "4e", 0.2238, 0.0419, 0.2919], ["O", "4e", 0.0521, 0.7424, 0.5214], ["O", "4e", 0.4302, 0.1665, 0.6558]], "relaxed_in": "r²SCAN", "starting_structure": "a measured one from the Crystallography Open Database"}, "notes_on_the_results": {"notes": ["The gap with temperature, by the non-adiabatic theory of Allen, Heine and Cardona in VASP, with r²SCAN's electrons and harmonic phonons in the ground state's own cell. Between the ground state's band edges this calculation has a gap of 4.54 eV.", "At a fixed lattice, zero-point motion moves the valence edge (at Γ) by +260 meV and the conduction edge (at the zone-boundary point k = (0.5, 0, 0)) by −206, and so the gap by −467. At 300 K these are +320, −222 and −541 meV.", "For comparison, the long-range field of polar phonons alone would bind a hole by 295 meV (α = 3.7, with ⟨√m⟩² = 3 electron masses), and an electron by 220 meV (α = 2.8, with ⟨√m⟩² = 1.7 electron masses). That is Fröhlich's αħω, with ε∞ = 4.5, ε₀ = 17.2 and a mean polar phonon of 80 meV. The Born charges and ε∞ are by perturbation theory in our DFT code, with r²SCAN.", "The phonons' mean energy is 46 meV. The atoms' root mean square displacements along one axis at 0 and 300 K are, in pm: O 5.2 and 7.0; Hf 2.6 and 5.3.", "The crystal distorts, or has imaginary modes at rest or under a slight strain, in the learned potential PET-OMAD, which relaxes the structure in place of DFT. The thermal expansion is left out, since in the learned potential PET-MAD, which relaxes the structure in place of DFT, the crystal's phonons, averaged over its pulls and pushes, have an imaginary mode of 35i cm⁻¹. It may be unstable, or turn so under a slight strain, but a potential can also invent such a mode.", "Without the expansion there are no totals. At a fixed lattice, the gap changes by −0.493 meV/K near 300 K.", "The phonons were calculated in one supercell, of 48 atoms and with one wave vector for its electrons, and interpolated to a mesh of 16×14×14, with a correction for longer polar waves. Halving that mesh moves the shifts at 0 and 300 K by 3 and 7 meV, and the slope by 0.04 meV/K. The sum's broadening, of 20 meV, makes the polar phonons' part of the slope a tenth or two too steep. Spin–orbit coupling is left out, which with Hf can change an edge and its shift."]}, "run_times": {"this_calculation": ["Our DFT code, r²SCAN single point (12 atoms, 72 k-points): 5 s on 4 vCPUs (AMD EPYC).", "Our DFT code, r²SCAN DFPT permittivity and Born charges with their ground state (12 atoms, 72 k-points, 288-point k-mesh for the field's response in a reduced basis): 1.9 min on 16 vCPUs (AMD EPYC).", "The learned potential PET-OMAD, relaxation, and quasi-harmonic phonons in supercells (12-atom unit cell): 3.1 min on 4 vCPUs (AMD EPYC).", "The learned potential PET-MAD, relaxation, and quasi-harmonic phonons in supercells (12-atom unit cell): 3.3 min on 4 vCPUs (AMD EPYC)."]}}